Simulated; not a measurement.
{"material": "amorphous Sc₀.₆Nd₀.₄O₁.₅ on 4H-SiC", "family": "amorphous insulators on GaN and silicon carbide", "design": {"channel": "4H-SiC", "host": "Sc", "guest": "Nd", "share": 0.4, "nitrogen": 0}, "what": "band alignment of amorphous Sc₀.₆Nd₀.₄O₁.₅ on 4H-SiC(0001)", "method": "The line-up is the mean of 10 stacks in r²SCAN, and the insulator's edges are the median of 6 vibrating cells in dielectric-dependent PBE0. All were quenched with the learned potential PET-MAD. The channel's edges are HSE06's, with spin–orbit coupling. The code is our DFT code, but for the channel's lattice and spin–orbit shift and the permittivity, which are VASP's. The interfaces are abrupt, with no interlayer. A stack has a gap if r²SCAN gives it over 0.3 eV at its one k-point. The others are averaged in, and the barriers are unsound if they are the majority. The optical permittivity is from r²SCAN in VASP.", "check_against_measurements": {"summary": "Barriers for holes were compared with 18 photoemission values from three groups, mostly of simple oxides on GaN. A change of insulator within one group's values was 0.63 eV off, against 1.03 eV for predicting no change, but among the metal oxides alone it was hardly better than predicting no change. Barriers for electrons failed the same check (1.6 eV off, no better than no change), and oxynitrides, the interface's own dipole and the other properties are unchecked.", "properties": {"barrier for holes": {"bar": "missed, with an error in a change of 0.63 eV, where 0.5 was allowed and predicting no change gives 1.03", "least_change_taken_as_resolved": "0.65 eV"}}, "failed": {"barrier for electrons": "an error in a change of 1.63 eV, against a bar of 0.50 and 1.60 for predicting no change"}}, "known_limit": "Against 12 measured cases on GaN and SiC, ten of this method's conduction edges were within about 0.8 eV, as often high as low. MgO's was about 3 eV too low, and that of an oxide of Al and Ti 1.5 eV too high. So a change in the barrier for electrons between insulators was no better than predicting none. Where our DFT code holds a lanthanide's 4f shell in the core, it uses pslibrary's PAW files with an added f projector. That projector was set by agreement with VASP, so a repeat in VASP isn't wholly independent.", "caveats": ["The learned potential treated Nd as La. DFT has Nd with its 4f shell in the core, so the edges leave out any 4f levels.", "By our own rule, a cell is partly crystallised if its cations' strongest Bragg peak is over half a perfect crystal's. Glassy ones have 0.15 to 0.4 of it, and some lie between.", "The hybrid's gaps of these glasses can miss those of real films by about 2 eV either way. Silica's is 9.9 eV against a measured 8.9 (Afanas'ev and Stesmans, 2000), and MgO's barriers on GaN are 2.3 eV for holes and 0.1 for electrons, against a measured 1.2 and 2.8 (Supardan and colleagues, 2019)."], "percent_of_stacks_with_a_gap": 100.0, "channel_gap_ev": 3.137, "values": {"electron_barrier_ev": 0.071, "hole_barrier_ev": 2.329, "insulator_gap_ev": 5.537, "density_g_cm3": 4.938, "optical_permittivity": 4.03}, "standard_errors_of_sampling": {"electron_barrier_ev": 0.121, "hole_barrier_ev": 0.075, "insulator_gap_ev": 0.128, "density_g_cm3": 0.048, "optical_permittivity": 0.036}, "partly_crystallised_but_counted_with_the_rest": {"stacks": "0 of 10", "cells_of_the_glass": "0 of 6"}, "definitions": "The barrier for holes is the channel's valence edge less the insulator's, and that for electrons is the insulator's conduction edge less the channel's. By our own rule, the glass's valence edge passes over one filled level for every 20 anions, which in oxides usually puts it 0.2 to 0.7 eV under the highest, and with nitrogen can put it further. Its conduction edge passes over up to as many empty levels that are spread over fewer than ten atoms.", "run_times": ["r²SCAN and HSE06 on the channel's crystal in our DFT code (8 atoms): 8 s on 16 vCPUs (Intel Xeon).", "melt, quench and vibrations of the glass with PET-MAD, 6 runs (100 atoms): 1,866 to 2,410 s each on 4 vCPUs (AMD EPYC).", "r²SCAN relaxation of the glass in our DFT code, 6 runs (100 atoms): 158 to 537 s each on 16 vCPUs (AMD EPYC).", "levels of the glass in our DFT code, once with HSE06 and twice with dielectric-dependent PBE0, 6 runs (100 atoms): 248 to 1,832 s each on 16 vCPUs (AMD EPYC, Intel Xeon).", "melt and quench of the insulator on the channel with PET-MAD, 10 runs (275 atoms): 833 to 2,153 s each on 16 vCPUs (AMD EPYC, Intel Xeon).", "r²SCAN relaxation of the stack in our DFT code, 10 runs (371 atoms): 246 to 1,046 s each on 16 vCPUs (AMD EPYC, Intel Xeon)."]}